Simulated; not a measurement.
{"subject": "A step of wet etching: the Si–N bond of Si(NH₂)₂(OH)–NHSiH₃, attacked in water by water, with 3 further water molecules", "context": "The cluster is a free molecule that stands for one site of silicon nitride, with no lattice to hold it. The etchant is met in rinses and every aqueous bath. Clusters and etchants are crossed systematically, so this needn't be a workable etch, and one step's rate isn't a film's etch rate.", "cluster_smiles": "N[Si:1](N)(O)[NH:2][SiH3]", "etchant_smiles": "[OH2:3]", "numbered_atoms": "1 is the centre, 2 leaves it, and 3 or an atom like it attacks. Protons on N, O, S and halogens are free to move, so the names are of the starting forms.", "total_charge": 0, "method": {"search": "A learned potential (OrbMol-v2), with a correction for the solvent that we fitted to DFT, searched at random for the complexes, intermediates and saddles, with protons passing directly or by way of the other molecules. It kept only paths on which the named etchant breaks the named bond, though a water may bind the centre too, and which leave the cluster's other bonds whole. So an attack by another of the molecules, on another bond or on a capping group may be faster. Most of that search ran on a quicker network that we taught to copy the potential, which then refined the lowest. All structures are closed shells, so no path by way of radicals, or of the solid's own electrons and holes, was searched.", "structures_and_vibrations": "B3LYP-D4 in PySCF, in a C-PCM continuum of water with SMD's radii (but at least 2 Å for metals), then converged the lowest candidates, followed each saddle downhill to both its ends by relaxations in short steps, and gave the vibrations, by differences of its forces. Its basis is def2-SVP on H to F, and def2-TZVP on heavier atoms without the main groups' f functions, with diffuse functions on N, chalcogens and halogens. Every structure, vibration and energy here is from DFT or beyond. ", "energies": "Final energies are single points by PySCF, in the def2-TZVPD basis with density fitting, in SMD's continuum of water at 25 °C, with SMD18's radii for Br and I and at least 2 Å for each metal. Elements past Kr have def2's scalar-relativistic core potentials, and there is no other relativity, no spin–orbit coupling and no counterpoise correction. The second continuum is C-PCM, with 1.2 times the van der Waals radii (1.32 Å for H, and at least 2.4 Å for metals) and no surface tensions. The values in a vacuum are on the same structures. There most ions with two or more negative charges don't bind their last electrons, which only the basis holds in. CCSD(T) is a composite estimate of its basis limit in a vacuum, with ωB97M-V's solvation energy added: Hartree–Fock in quadruple zeta, MP2's correlation extrapolated from triple and quadruple zeta (both by PySCF), and Psi4's DLPNO-CCSD(T) less its local MP2 in triple zeta, with its normal cut-offs, but for a tight one on pairs and looser ones on triples. The bases are jun-cc-pV(n+d)Z for H, B to F and Al to Cl, cc-pwCVnZ for the d block, and aug-cc-pwCVnZ less its highest diffuse shell for the heavier p block, with core potentials from Cu on. The d block's outer cores and the heavier p block's d shells are correlated, and other cores are frozen. On 14 small reactions of ours, the local approximation was 0.014 eV (0.6% of their mean size) from canonical CCSD(T) on average, and at most 0.04 eV (3%), and bound every complex a little too weakly.", "charges_and_bond_orders": "Charges, Wiberg's bond orders (both in intrinsic atomic orbitals) and frontier levels are ωB97M-V's in SMD. Atoms are numbered by their lines in that point's own structure, and angles are in degrees.", "free_energies": "A free energy adds to each method's energy the zero-point and thermal terms of a rigid rotor and harmonic oscillator, with Grimme's free-rotor entropy for soft modes, at 1 mol/L. Each state is the lowest arrangement that was found for it, with no symmetry number or entropy of conformers, so values are for one bond. Changes of conformer and of hydrogen bonds, the moves of protons away from an intermediate's centre or within the reactants' and products' complexes, and a metal's uptake of water are all taken to be fast.", "barriers_and_rates": "The barrier is the largest rise in free energy along the path, from the separate reactants, their complex, or any intermediate that is reached before that rise's top. B3LYP-D4, with estimated thermal terms, judges which minima off the path are so reached. But where such a minimum seemed deep enough to raise the barrier, and its way in lay within about 30 kJ/mol of that top, ωB97M-V at 25 °C settles it for all methods. Every method's barrier is along the path that is lowest by ωB97M-V, which needn't be its own lowest. Rates are Eyring's, with no tunnelling or recrossing. The continuum is that of pure water at 25 °C at every temperature, which is a rough stand-in for a hot or concentrated bath, and its own entropy is counted in the energy. Bringing molecules together costs a gas's entropy here, so a barrier from the separate reactants probably grows too fast with temperature, by roughly 15 kJ/mol in 100 K, and these rates give no reliable activation energy."}, "known_errors": "These calculations missed their check against measurements, in every method. On 31 measured rates of molecules in water, ωB97M-V's barriers are 13 kJ/mol (17%) off on average, which is over a hundredfold in rate. It orders 49 of 53 clearly different pairs of molecules' rates rightly, but its differences are about as far off as the measured ones are large. Against 19 etch rates of Si, Ge and their compounds, each taken as one site's barrier, it's 27 kJ/mol (30%) off, and orders only 16 of 21 clear pairs rightly, so it doesn't predict selectivities. Its 22 activation energies are 30 kJ/mol (51%) too low on average. No molecule tested an oxidation, fluoride's attack on Si, or any bond of Si or Ge but Si–O, and nothing tested HfO₂, ZrO₂, a low-k film or any III–V compound but AlN. For Si–N bonds, ωB97M-V's barriers are 38 kJ/mol (40%) too low on average against six etch rates of silicon nitride, and they wrongly make it faster than silica in dilute HF. In our own tests, three new searches in place of the one, with an earlier and less thorough way of following them up, moved 102 barriers by 4 kJ/mol (6%) on average, 13 of them by over 10, and by at most 26. Converging and vibrating the structures again in a triple-zeta basis on every atom moved 21 smaller cases' barriers by 1.2 kJ/mol (1.4%) on average, and by at most 4. The forces leave out the grid's response. Adding it, on a finer grid, moved 34 structures' free energies by 0.3 kJ/mol on average (0.4% of a typical barrier), and by at most 3.", "separate_reactants": {"about": "The zero of every level is the cluster alone at 1 mol/L, and the etchant together with its waters at 13.8 mol/L, which is pure water's 55.3 shared among such clusters, each in the continuum.", "cluster": {"centre": "Si2", "centre's_charge": 1.8, "centre's_neighbours": [{"atoms": "Si2–N5", "group": "NH(Si), which leaves", "length_ang": 1.723, "bond_order": 0.75, "charge": -1.21, "hydrogen_bonds_accepted": 0}, {"atoms": "Si2–N1", "group": "NH₂", "length_ang": 1.705, "bond_order": 0.84, "charge": -1.05, "hydrogen_bonds_accepted": 0, "angle_from_the_leaving_atom": 107}, {"atoms": "Si2–N3", "group": "NH₂", "length_ang": 1.713, "bond_order": 0.81, "charge": -1.06, "hydrogen_bonds_accepted": 0, "angle_from_the_leaving_atom": 121}, {"atoms": "Si2–O4", "group": "OH", "length_ang": 1.667, "bond_order": 0.7, "charge": -0.92, "hydrogen_bonds_accepted": 0, "angle_from_the_leaving_atom": 100}], "highest_filled_eV": -9.376, "lowest_empty_eV": 0.776}, "etchant_with_its_waters": {"molecules": "4 H₂O", "highest_filled_eV": -11.552}}, "mechanism": "associative: the centre takes a new group, and the bond breaks afterwards", "lowest_path_found": [{"point": "the reactants' complex", "molecules": "Si₂H₉N₃O + 4 H₂O", "free_energy_at_25_C_kJ_per_mol": {"ωB97M-V": 25.5, "PBE0-D3(BJ)": 14.1, "r²SCAN-D4": 13.6, "LC-ωPBE-D3(BJ)": 20.0, "CCSD(T)": 27.0, "ωB97M-V in C-PCM": 35.6}, "energy_without_thermal_terms_by_ωB97M-V_kJ_per_mol": -30.6, "centre": "Si2", "centre's_charge": 1.79, "centre's_neighbours": [{"atoms": "Si2–N5", "group": "NH(Si), which leaves", "length_ang": 1.713, "bond_order": 0.76, "charge": -1.21, "hydrogen_bonds_accepted": 0}, {"atoms": "Si2–N1", "group": "NH₃", "length_ang": 1.871, "bond_order": 0.5, "charge": -0.79, "hydrogen_bonds_accepted": 0, "angle_from_the_leaving_atom": 104}, {"atoms": "Si2–N3", "group": "NH₂", "length_ang": 1.72, "bond_order": 0.79, "charge": -1.03, "hydrogen_bonds_accepted": 1, "angle_from_the_leaving_atom": 109}, {"atoms": "Si2–O4", "group": "O", "length_ang": 1.575, "bond_order": 1.03, "charge": -1.06, "hydrogen_bonds_accepted": 2, "angle_from_the_leaving_atom": 116}]}, {"point": "saddle 1", "what": "Between the two ends of its descents, Si2–O7 forms.", "unstable_mode_per_cm": "109i", "that_mode_mostly_changes": ["Si2–O7"], "free_energy_at_25_C_kJ_per_mol": {"ωB97M-V": 58.7, "PBE0-D3(BJ)": 59.3, "r²SCAN-D4": 52.8, "LC-ωPBE-D3(BJ)": 58.1, "CCSD(T)": 64.8, "ωB97M-V in C-PCM": 70.3}, "energy_without_thermal_terms_by_ωB97M-V_kJ_per_mol": 7.0, "centre": "Si2", "centre's_charge": 1.74, "centre's_neighbours": [{"atoms": "Si2–N5", "group": "NH(Si), which leaves", "length_ang": 1.733, "bond_order": 0.74, "charge": -1.19, "hydrogen_bonds_accepted": 0}, {"atoms": "Si2–N1", "group": "NH₃", "length_ang": 1.932, "bond_order": 0.46, "charge": -0.77, "hydrogen_bonds_accepted": 0, "angle_from_the_leaving_atom": 95}, {"atoms": "Si2–N3", "group": "NH₂", "length_ang": 1.726, "bond_order": 0.8, "charge": -1.05, "hydrogen_bonds_accepted": 0, "angle_from_the_leaving_atom": 117}, {"atoms": "Si2–O4", "group": "O", "length_ang": 1.595, "bond_order": 0.95, "charge": -1.09, "hydrogen_bonds_accepted": 2, "angle_from_the_leaving_atom": 118}, {"atoms": "Si2–O7", "group": "OH₂", "length_ang": 2.321, "bond_order": 0.19, "charge": -0.73, "hydrogen_bonds_accepted": 0, "angle_from_the_leaving_atom": 82}], "other_imaginary_modes_counted_as_real_per_cm": ["14i"]}, {"point": "intermediate 1", "what": "an adduct", "molecules": "Si₂H₁₁N₃O₂ + 3 H₂O", "free_energy_at_25_C_kJ_per_mol": {"ωB97M-V": 56.0, "PBE0-D3(BJ)": 54.4, "r²SCAN-D4": 47.5, "LC-ωPBE-D3(BJ)": 53.2, "CCSD(T)": 61.8, "ωB97M-V in C-PCM": 68.7}, "energy_without_thermal_terms_by_ωB97M-V_kJ_per_mol": 2.8, "centre": "Si2", "centre's_charge": 1.73, "centre's_neighbours": [{"atoms": "Si2–N5", "group": "NH(Si), which leaves", "length_ang": 1.744, "bond_order": 0.72, "charge": -1.19, "hydrogen_bonds_accepted": 0}, {"atoms": "Si2–N1", "group": "NH₃", "length_ang": 1.976, "bond_order": 0.43, "charge": -0.76, "hydrogen_bonds_accepted": 0, "angle_from_the_leaving_atom": 92}, {"atoms": "Si2–N3", "group": "NH₂", "length_ang": 1.731, "bond_order": 0.8, "charge": -1.05, "hydrogen_bonds_accepted": 0, "angle_from_the_leaving_atom": 118}, {"atoms": "Si2–O4", "group": "O", "length_ang": 1.607, "bond_order": 0.91, "charge": -1.09, "hydrogen_bonds_accepted": 2, "angle_from_the_leaving_atom": 119}, {"atoms": "Si2–O7", "group": "OH₂", "length_ang": 2.054, "bond_order": 0.3, "charge": -0.7, "hydrogen_bonds_accepted": 0, "angle_from_the_leaving_atom": 85}]}, {"point": "saddle 2", "what": "Between the two ends of its descents, H15 moves from O8 to O4 and H20 moves from O7 to O8.", "unstable_mode_per_cm": "930i", "that_mode_mostly_changes": ["O4–H15", "O8–H15"], "free_energy_at_25_C_kJ_per_mol": {"ωB97M-V": 55.3, "PBE0-D3(BJ)": 47.9, "r²SCAN-D4": 38.6, "LC-ωPBE-D3(BJ)": 47.7, "CCSD(T)": 62.7, "ωB97M-V in C-PCM": 64.1}, "energy_without_thermal_terms_by_ωB97M-V_kJ_per_mol": 13.6, "note": "By ωB97M-V, with the thermal terms, it lies under a neighbouring minimum, and so is no barrier from that side.", "centre": "Si2", "centre's_charge": 1.74, "centre's_neighbours": [{"atoms": "Si2–N5", "group": "NH(Si), which leaves", "length_ang": 1.742, "bond_order": 0.72, "charge": -1.19, "hydrogen_bonds_accepted": 0}, {"atoms": "Si2–N1", "group": "NH₃", "length_ang": 1.984, "bond_order": 0.43, "charge": -0.76, "hydrogen_bonds_accepted": 0, "angle_from_the_leaving_atom": 91}, {"atoms": "Si2–N3", "group": "NH₂", "length_ang": 1.724, "bond_order": 0.81, "charge": -1.05, "hydrogen_bonds_accepted": 0, "angle_from_the_leaving_atom": 122}, {"atoms": "Si2–O4", "group": "OH", "length_ang": 1.638, "bond_order": 0.8, "charge": -1.01, "hydrogen_bonds_accepted": 1, "angle_from_the_leaving_atom": 117}, {"atoms": "Si2–O7", "group": "OH₂", "length_ang": 1.936, "bond_order": 0.38, "charge": -0.72, "hydrogen_bonds_accepted": 0, "angle_from_the_leaving_atom": 88}], "other_changing_bonds": [{"atoms": "O4–H15", "length_ang": 1.211, "bond_order": 0.43}, {"atoms": "O7–H20", "length_ang": 1.031, "bond_order": 0.64}, {"atoms": "O8–H15", "length_ang": 1.216, "bond_order": 0.43}, {"atoms": "O8–H20", "length_ang": 1.537, "bond_order": 0.2}], "other_imaginary_modes_counted_as_real_per_cm": ["13i"]}, {"point": "intermediate 2", "what": "an adduct", "molecules": "Si₂H₁₁N₃O₂ + 3 H₂O", "free_energy_at_25_C_kJ_per_mol": {"ωB97M-V": -4.7, "PBE0-D3(BJ)": -6.3, "r²SCAN-D4": -11.4, "LC-ωPBE-D3(BJ)": -6.0, "CCSD(T)": -3.3, "ωB97M-V in C-PCM": 0.7}, "energy_without_thermal_terms_by_ωB97M-V_kJ_per_mol": -71.1, "centre": "Si2", "centre's_charge": 1.77, "centre's_neighbours": [{"atoms": "Si2–N5", "group": "NH(Si), which leaves", "length_ang": 1.738, "bond_order": 0.75, "charge": -1.18, "hydrogen_bonds_accepted": 0}, {"atoms": "Si2–N1", "group": "NH₃", "length_ang": 2.032, "bond_order": 0.4, "charge": -0.77, "hydrogen_bonds_accepted": 0, "angle_from_the_leaving_atom": 89}, {"atoms": "Si2–N3", "group": "NH₂", "length_ang": 1.759, "bond_order": 0.73, "charge": -1.01, "hydrogen_bonds_accepted": 1, "angle_from_the_leaving_atom": 124}, {"atoms": "Si2–O4", "group": "OH", "length_ang": 1.738, "bond_order": 0.6, "charge": -0.94, "hydrogen_bonds_accepted": 0, "angle_from_the_leaving_atom": 91}, {"atoms": "Si2–O10", "group": "OH", "length_ang": 1.705, "bond_order": 0.65, "charge": -0.88, "hydrogen_bonds_accepted": 1, "angle_from_the_leaving_atom": 119}]}, {"point": "saddle 3", "what": "Between the two ends of its descents, H20 moves from O7 to N5.", "unstable_mode_per_cm": "1006i", "that_mode_mostly_changes": ["O7–H20", "N5–H20"], "free_energy_at_25_C_kJ_per_mol": {"ωB97M-V": 32.0, "PBE0-D3(BJ)": 22.3, "r²SCAN-D4": 11.1, "LC-ωPBE-D3(BJ)": 25.8, "CCSD(T)": 38.2, "ωB97M-V in C-PCM": 36.8}, "energy_without_thermal_terms_by_ωB97M-V_kJ_per_mol": -26.0, "centre": "Si2", "centre's_charge": 1.77, "centre's_neighbours": [{"atoms": "Si2–N5", "group": "NH₂(Si), which leaves", "length_ang": 1.917, "bond_order": 0.51, "charge": -1.04, "hydrogen_bonds_accepted": 0}, {"atoms": "Si2–N1", "group": "NH₃", "length_ang": 2.023, "bond_order": 0.39, "charge": -0.76, "hydrogen_bonds_accepted": 0, "angle_from_the_leaving_atom": 179}, {"atoms": "Si2–N3", "group": "NH₂", "length_ang": 1.718, "bond_order": 0.83, "charge": -1.04, "hydrogen_bonds_accepted": 0, "angle_from_the_leaving_atom": 93}, {"atoms": "Si2–O4", "group": "OH", "length_ang": 1.673, "bond_order": 0.69, "charge": -0.95, "hydrogen_bonds_accepted": 0, "angle_from_the_leaving_atom": 93}, {"atoms": "Si2–O8", "group": "OH", "length_ang": 1.668, "bond_order": 0.72, "charge": -0.94, "hydrogen_bonds_accepted": 0, "angle_from_the_leaving_atom": 95}], "other_changing_bonds": [{"atoms": "N5–H20", "length_ang": 1.253, "bond_order": 0.48}, {"atoms": "O7–H20", "length_ang": 1.276, "bond_order": 0.38}]}, {"point": "intermediate 3", "what": "an adduct", "molecules": "Si₂H₁₂N₃O₂⁺ + OH⁻ + 2 H₂O", "free_energy_at_25_C_kJ_per_mol": {"ωB97M-V": 30.7, "PBE0-D3(BJ)": 23.3, "r²SCAN-D4": 13.0, "LC-ωPBE-D3(BJ)": 24.7, "CCSD(T)": 37.2, "ωB97M-V in C-PCM": 37.1}, "energy_without_thermal_terms_by_ωB97M-V_kJ_per_mol": -35.3, "centre": "Si2", "centre's_charge": 1.78, "centre's_neighbours": [{"atoms": "Si2–N5", "group": "NH₂(Si), which leaves", "length_ang": 1.991, "bond_order": 0.44, "charge": -0.95, "hydrogen_bonds_accepted": 0}, {"atoms": "Si2–N1", "group": "NH₃", "length_ang": 1.975, "bond_order": 0.42, "charge": -0.76, "hydrogen_bonds_accepted": 0, "angle_from_the_leaving_atom": 179}, {"atoms": "Si2–N3", "group": "NH₂", "length_ang": 1.721, "bond_order": 0.81, "charge": -1.04, "hydrogen_bonds_accepted": 0, "angle_from_the_leaving_atom": 90}, {"atoms": "Si2–O4", "group": "OH", "length_ang": 1.658, "bond_order": 0.73, "charge": -0.95, "hydrogen_bonds_accepted": 0, "angle_from_the_leaving_atom": 93}, {"atoms": "Si2–O8", "group": "OH", "length_ang": 1.658, "bond_order": 0.73, "charge": -0.95, "hydrogen_bonds_accepted": 0, "angle_from_the_leaving_atom": 93}]}, {"point": "saddle 4", "what": "Between the two ends of its descents, H15 moves from O4 to O10.", "unstable_mode_per_cm": "811i", "that_mode_mostly_changes": ["O10–H15", "O4–H15"], "free_energy_at_25_C_kJ_per_mol": {"ωB97M-V": 26.3, "PBE0-D3(BJ)": 21.2, "r²SCAN-D4": 9.9, "LC-ωPBE-D3(BJ)": 21.5, "CCSD(T)": 34.8, "ωB97M-V in C-PCM": 33.4}, "energy_without_thermal_terms_by_ωB97M-V_kJ_per_mol": -26.5, "note": "By ωB97M-V, with the thermal terms, it lies under a neighbouring minimum, and so is no barrier from that side.", "centre": "Si2", "centre's_charge": 1.76, "centre's_neighbours": [{"atoms": "Si2–N5", "group": "NH₂(Si), which leaves", "length_ang": 2.046, "bond_order": 0.38, "charge": -0.94, "hydrogen_bonds_accepted": 0}, {"atoms": "Si2–N1", "group": "NH₂", "length_ang": 1.716, "bond_order": 0.83, "charge": -1.04, "hydrogen_bonds_accepted": 0, "angle_from_the_leaving_atom": 90}, {"atoms": "Si2–N3", "group": "NH₃", "length_ang": 1.965, "bond_order": 0.43, "charge": -0.77, "hydrogen_bonds_accepted": 0, "angle_from_the_leaving_atom": 177}, {"atoms": "Si2–O4", "group": "OH", "length_ang": 1.624, "bond_order": 0.8, "charge": -1.06, "hydrogen_bonds_accepted": 0, "angle_from_the_leaving_atom": 89}, {"atoms": "Si2–O8", "group": "OH", "length_ang": 1.684, "bond_order": 0.68, "charge": -0.92, "hydrogen_bonds_accepted": 0, "angle_from_the_leaving_atom": 91}], "other_changing_bonds": [{"atoms": "O4–H15", "length_ang": 1.206, "bond_order": 0.43}, {"atoms": "O10–H15", "length_ang": 1.217, "bond_order": 0.43}]}, {"point": "intermediate 4", "what": "an adduct", "molecules": "Si₂H₁₁N₃O₂ + 3 H₂O", "free_energy_at_25_C_kJ_per_mol": {"ωB97M-V": 14.2, "PBE0-D3(BJ)": 12.5, "r²SCAN-D4": 3.0, "LC-ωPBE-D3(BJ)": 10.8, "CCSD(T)": 19.9, "ωB97M-V in C-PCM": 25.2}, "energy_without_thermal_terms_by_ωB97M-V_kJ_per_mol": -44.8, "centre": "Si2", "centre's_charge": 1.75, "centre's_neighbours": [{"atoms": "Si2–N5", "group": "NH₂(Si), which leaves", "length_ang": 2.057, "bond_order": 0.36, "charge": -0.93, "hydrogen_bonds_accepted": 0}, {"atoms": "Si2–N1", "group": "NH₂", "length_ang": 1.725, "bond_order": 0.81, "charge": -1.04, "hydrogen_bonds_accepted": 0, "angle_from_the_leaving_atom": 88}, {"atoms": "Si2–N3", "group": "NH₃", "length_ang": 2.014, "bond_order": 0.4, "charge": -0.76, "hydrogen_bonds_accepted": 0, "angle_from_the_leaving_atom": 174}, {"atoms": "Si2–O4", "group": "O", "length_ang": 1.606, "bond_order": 0.9, "charge": -1.09, "hydrogen_bonds_accepted": 2, "angle_from_the_leaving_atom": 93}, {"atoms": "Si2–O8", "group": "OH", "length_ang": 1.679, "bond_order": 0.67, "charge": -0.94, "hydrogen_bonds_accepted": 0, "angle_from_the_leaving_atom": 86}], "imaginary_modes_counted_as_real_per_cm": ["37i"]}, {"point": "saddle 5", "what": "Between the two ends of its descents, Si2–N5 breaks.", "unstable_mode_per_cm": "123i", "that_mode_mostly_changes": ["Si2–N5"], "free_energy_at_25_C_kJ_per_mol": {"ωB97M-V": 19.5, "PBE0-D3(BJ)": 18.5, "r²SCAN-D4": 8.7, "LC-ωPBE-D3(BJ)": 18.7, "CCSD(T)": 26.0, "ωB97M-V in C-PCM": 33.2}, "energy_without_thermal_terms_by_ωB97M-V_kJ_per_mol": -38.7, "centre": "Si2", "centre's_charge": 1.77, "centre's_neighbours": [{"atoms": "Si2–N5", "group": "NH₂(Si), which leaves", "length_ang": 2.368, "bond_order": 0.22, "charge": -0.96, "hydrogen_bonds_accepted": 0}, {"atoms": "Si2–N1", "group": "NH₃", "length_ang": 1.941, "bond_order": 0.44, "charge": -0.77, "hydrogen_bonds_accepted": 0, "angle_from_the_leaving_atom": 174}, {"atoms": "Si2–N3", "group": "NH₂", "length_ang": 1.719, "bond_order": 0.81, "charge": -1.04, "hydrogen_bonds_accepted": 0, "angle_from_the_leaving_atom": 84}, {"atoms": "Si2–O4", "group": "OH", "length_ang": 1.659, "bond_order": 0.72, "charge": -0.94, "hydrogen_bonds_accepted": 0, "angle_from_the_leaving_atom": 87}, {"atoms": "Si2–O8", "group": "O", "length_ang": 1.594, "bond_order": 0.94, "charge": -1.09, "hydrogen_bonds_accepted": 2, "angle_from_the_leaving_atom": 87}]}, {"point": "the products' complex", "molecules": "SiH₈N₂O₃ + SiH₅N + 2 H₂O", "free_energy_at_25_C_kJ_per_mol": {"ωB97M-V": -37.5, "PBE0-D3(BJ)": -40.9, "r²SCAN-D4": -52.7, "LC-ωPBE-D3(BJ)": -40.3, "CCSD(T)": -34.4, "ωB97M-V in C-PCM": -23.7}, "energy_without_thermal_terms_by_ωB97M-V_kJ_per_mol": -97.2, "centre": "Si2", "centre's_charge": 1.81, "centre's_neighbours": [{"atoms": "Si2–N5", "group": "NH₂(Si), which leaves", "length_ang": 3.805, "bond_order": 0, "charge": -1.01, "hydrogen_bonds_accepted": 1}, {"atoms": "Si2–N1", "group": "NH₃", "length_ang": 2.006, "bond_order": 0.4, "charge": -0.76, "hydrogen_bonds_accepted": 0}, {"atoms": "Si2–N3", "group": "NH₃", "length_ang": 2.013, "bond_order": 0.4, "charge": -0.76, "hydrogen_bonds_accepted": 0}, {"atoms": "Si2–O4", "group": "OH", "length_ang": 1.681, "bond_order": 0.69, "charge": -0.93, "hydrogen_bonds_accepted": 0}, {"atoms": "Si2–O7", "group": "OH", "length_ang": 1.665, "bond_order": 0.7, "charge": -0.96, "hydrogen_bonds_accepted": 0}, {"atoms": "Si2–O8", "group": "O", "length_ang": 1.598, "bond_order": 0.93, "charge": -1.1, "hydrogen_bonds_accepted": 2}]}], "barrier": {"at_25_C_kJ_per_mol": {"ωB97M-V": 58.7, "PBE0-D3(BJ)": 59.3, "r²SCAN-D4": 52.8, "LC-ωPBE-D3(BJ)": 58.1, "CCSD(T)": 64.8, "ωB97M-V in C-PCM": 70.3}, "range_over_the_methods_kJ_per_mol": 17.5, "that_range_as_percent_of_ωB97M-V's_barrier": 30, "by_ωB97M-V_it_runs": "from the separate reactants to saddle 1", "its_parts_by_ωB97M-V_kJ_per_mol": {"energy_in_a_vacuum": 94.3, "the_continuum": -87.3, "zero_point_energy": 10.9, "thermal_enthalpy": 0.8, "minus_T_times_entropy": 40.0}, "the_same_rise_by_the_structures'_B3LYP-D4_kJ_per_mol": 63.2}, "rates": [{"celsius": 25, "barrier_by_ωB97M-V_kJ_per_mol": 58.7, "log10_of_the_rate_per_second_in_pure_water": {"ωB97M-V": 2.5, "PBE0-D3(BJ)": 2.4, "r²SCAN-D4": 3.5, "LC-ωPBE-D3(BJ)": 2.6, "CCSD(T)": 1.4, "ωB97M-V in C-PCM": 0.5}}, {"celsius": 80, "barrier_by_ωB97M-V_kJ_per_mol": 66.9, "log10_of_the_rate_per_second_in_pure_water": {"ωB97M-V": 3.0, "PBE0-D3(BJ)": 2.9, "r²SCAN-D4": 3.8, "LC-ωPBE-D3(BJ)": 3.0, "CCSD(T)": 2.1, "ωB97M-V in C-PCM": 1.2}}, {"celsius": 160, "barrier_by_ωB97M-V_kJ_per_mol": 79.2, "log10_of_the_rate_per_second_in_pure_water": {"ωB97M-V": 3.4, "PBE0-D3(BJ)": 3.3, "r²SCAN-D4": 4.1, "LC-ωPBE-D3(BJ)": 3.5, "CCSD(T)": 2.7, "ωB97M-V in C-PCM": 2.0}}], "other_minima": [{"point": "intermediate 5", "what": "an adduct", "molecules": "Si₂H₁₁N₃O₂ + 3 H₂O", "free_energy_at_25_C_kJ_per_mol": {"ωB97M-V": -14.9, "PBE0-D3(BJ)": -19.5, "r²SCAN-D4": -26.6, "LC-ωPBE-D3(BJ)": -22.5, "CCSD(T)": -14.0, "ωB97M-V in C-PCM": 4.0}, "energy_without_thermal_terms_by_ωB97M-V_kJ_per_mol": -67.7, "centre": "Si2", "centre's_charge": 1.76, "centre's_neighbours": [{"atoms": "Si2–N5", "group": "NH(Si), which leaves", "length_ang": 1.742, "bond_order": 0.74, "charge": -1.19, "hydrogen_bonds_accepted": 0}, {"atoms": "Si2–N1", "group": "NH₃", "length_ang": 2.017, "bond_order": 0.41, "charge": -0.77, "hydrogen_bonds_accepted": 0, "angle_from_the_leaving_atom": 90}, {"atoms": "Si2–N3", "group": "NH₃", "length_ang": 2.006, "bond_order": 0.4, "charge": -0.76, "hydrogen_bonds_accepted": 0, "angle_from_the_leaving_atom": 92}, {"atoms": "Si2–O4", "group": "OH", "length_ang": 1.683, "bond_order": 0.69, "charge": -0.92, "hydrogen_bonds_accepted": 0, "angle_from_the_leaving_atom": 118}, {"atoms": "Si2–O8", "group": "O", "length_ang": 1.607, "bond_order": 0.88, "charge": -1.04, "hydrogen_bonds_accepted": 3, "angle_from_the_leaving_atom": 122}]}], "net_reaction": {"about": "That bond's reaction with the neutral reagent, between separate molecules in the continuum with no explicit water, each at 1 mol/L but for water, which is pure. Against eight measured equilibria, ωB97M-V's net reactions are 28 kJ/mol (109%) too favourable for the four in which HF replaces a borate's OH, and 6 (47%) off on average for the rest.", "smiles": "N[Si](N)(O)N[SiH3] + O >> N[SiH3] + N[Si](N)(O)O", "free_energy_at_25_C_kJ_per_mol": {"ωB97M-V": -39.7, "PBE0-D3(BJ)": -37.1, "r²SCAN-D4": -42.0, "LC-ωPBE-D3(BJ)": -36.2, "CCSD(T)": -38.1, "ωB97M-V in C-PCM": -42.7}, "energy_without_thermal_terms_by_ωB97M-V_kJ_per_mol": -24.9}, "other_saddles_or_held_points": {"about": "These are the structures' own B3LYP-D4 energies, with no thermal terms, above the reactants' complex. None is on the paths above.", "list": [{"between": ["intermediate 5", "an adduct"], "is_a_saddle": true, "energy_kJ_per_mol": 1.5, "changing_bonds_ang": ["O–H 1.20", "O–H 1.22"]}, {"between": ["an adduct", "an adduct"], "is_a_saddle": true, "energy_kJ_per_mol": 14.2, "changing_bonds_ang": ["N–H 1.23", "O–H 1.30"]}, {"between": ["intermediate 2", "an adduct"], "is_a_saddle": true, "energy_kJ_per_mol": 19.8, "changing_bonds_ang": ["N–H 1.25", "O–H 1.27", "O–H 1.02"]}, {"between": ["an adduct", "an adduct"], "is_a_saddle": true, "energy_kJ_per_mol": 22.1, "changing_bonds_ang": ["N–H 1.29", "O–H 1.23"]}, {"between": ["the products' complex", "an adduct"], "is_a_saddle": true, "energy_kJ_per_mol": 27.5, "changing_bonds_ang": ["Si–N 2.63"]}, {"between": ["the products' complex", "an adduct"], "is_a_saddle": true, "energy_kJ_per_mol": 34.1, "changing_bonds_ang": ["Si–N 2.80", "N–H 1.09"]}, {"between": ["intermediate 5", "intermediate 2"], "is_a_saddle": true, "energy_kJ_per_mol": 34.5, "changing_bonds_ang": ["N–H 1.26", "O–H 1.26", "O–H 1.65"]}, {"between": ["intermediate 4", "intermediate 2"], "is_a_saddle": true, "energy_kJ_per_mol": 35.5, "changing_bonds_ang": ["N–H 1.19", "O–H 1.35"]}, {"between": ["an adduct", "an adduct"], "is_a_saddle": true, "energy_kJ_per_mol": 42.0, "changing_bonds_ang": ["Si–O 2.69"]}, {"between": ["intermediate 5", "an adduct"], "is_a_saddle": true, "energy_kJ_per_mol": 45.8, "changing_bonds_ang": ["Si–O 2.63", "O–H 1.82"]}]}, "starts_in_the_search": 9847, "series": ["Si–NHSiH₃, with NH₂ or OH on the centre, in which what changes is the number of OH groups on the centre", "Si(NH₂)₂(OH)–NHSiH₃ with each etchant"], "structures_ang": {"the separate cluster": ["N -0.468 0.579 2.081", "Si -0.015 0.574 0.437", "N 1.290 1.677 0.331", "O -1.118 1.071 -0.710", "N 0.180 -1.072 -0.034", "Si -0.251 -1.839 -1.521", "H -0.494 1.441 2.620", "H -1.112 -0.114 2.453", "H 1.650 1.953 -0.581", "H 2.042 1.643 1.017", "H -1.260 2.024 -0.802", "H 0.674 -1.667 0.631", "H -1.722 -1.955 -1.709", "H 0.326 -3.207 -1.509", "H 0.279 -1.109 -2.703"], "the reactants' complex": ["N 0.143 1.120 2.030", "Si 0.276 0.868 0.181", "N 0.982 2.301 -0.456", "O 1.121 -0.450 0.006", "N -1.354 0.783 -0.339", "Si -2.306 -0.602 -0.761", "O 1.557 1.509 -3.216", "O 1.836 -1.192 -2.430", "O -1.076 -1.274 3.017", "O 0.427 -2.669 1.223", "H -0.408 1.949 2.283", "H 1.060 1.229 2.481", "H -0.091 -3.193 0.594", "H 0.397 3.134 -0.526", "H 1.590 -0.938 -1.489", "H 1.905 2.570 -0.113", "H -2.912 -1.280 0.417", "H -3.411 -0.155 -1.645", "H -1.467 -1.598 -1.469", "H 1.696 0.548 -3.061", "H 1.360 1.853 -2.313", "H -0.322 0.294 2.475", "H 2.764 -1.463 -2.384", "H -1.999 -1.290 2.723", "H -0.599 -1.876 2.389", "H -1.872 1.664 -0.333", "H 0.704 -1.843 0.717"], "saddle 1": ["N 0.328 1.265 2.588", "Si 0.335 0.503 0.813", "N 0.999 1.927 0.097", "O 1.230 -0.785 1.103", "N -1.385 0.305 0.733", "Si -2.386 -0.567 -0.366", "O 0.183 -0.252 -1.376", "O 2.451 -1.788 -0.947", "O 0.085 1.665 -3.332", "O 0.005 -3.026 1.755", "H 1.281 1.477 2.903", "H -0.056 0.603 3.271", "H -0.686 -3.154 1.089", "H 1.332 1.902 -0.862", "H 2.035 -1.448 -0.083", "H 1.602 2.525 0.659", "H -1.968 -1.979 -0.567", "H -3.739 -0.597 0.262", "H -2.558 0.059 -1.703", "H 0.973 -0.820 -1.511", "H 0.158 0.405 -2.112", "H -0.213 2.133 2.679", "H 2.276 -2.740 -0.959", "H -0.422 2.421 -2.995", "H -0.392 1.390 -4.131", "H -1.911 0.732 1.495", "H 0.445 -2.156 1.499"], "intermediate 1": ["N 0.354 0.926 2.625", "Si 0.349 0.435 0.711", "N 0.796 2.050 0.277", "O 1.429 -0.745 0.867", "N -1.346 0.030 0.768", "Si -2.302 -0.843 -0.367", "O 0.194 0.036 -1.297", "O 2.482 -1.401 -1.377", "O -0.407 1.999 -3.021", "O 0.486 -3.130 1.442", "H 1.294 1.198 2.928", "H 0.091 0.122 3.204", "H -0.201 -3.300 0.782", "H 1.149 2.258 -0.652", "H 2.148 -1.218 -0.425", "H 1.214 2.674 0.963", "H -3.594 -1.142 0.313", "H -2.633 -0.093 -1.608", "H -1.708 -2.143 -0.780", "H 0.988 -0.463 -1.614", "H -0.018 0.758 -1.949", "H -0.274 1.695 2.880", "H 2.332 -2.346 -1.529", "H -0.579 2.815 -2.524", "H -1.240 1.817 -3.485", "H -1.829 0.215 1.646", "H 0.825 -2.204 1.222"], "saddle 2": ["N 0.633 0.969 2.410", "Si 0.368 0.463 0.510", "N 0.728 2.079 0.030", "O 1.555 -0.661 0.623", "N -1.263 -0.057 0.838", "Si -2.372 -0.835 -0.226", "O 0.071 -0.023 -1.341", "O 1.996 -1.641 -1.541", "O 1.060 -2.553 2.444", "O -0.445 1.857 -3.166", "H 0.538 0.153 3.022", "H -0.016 1.682 2.759", "H -0.039 1.681 -4.029", "H 0.568 2.413 -0.915", "H 1.846 -1.224 -0.408", "H 0.751 2.849 0.692", "H -1.882 -2.124 -0.780", "H -3.589 -1.135 0.580", "H -2.806 0.004 -1.376", "H 0.789 -0.695 -1.651", "H -0.104 0.657 -2.047", "H 1.579 1.330 2.562", "H 1.692 -2.560 -1.553", "H 0.111 -2.728 2.368", "H 1.241 -1.853 1.753", "H -1.611 0.057 1.788", "H -1.398 1.896 -3.346"], "intermediate 2": ["N -1.578 0.273 -0.022", "Si 0.202 -0.505 0.572", "N 0.152 -1.479 -0.892", "O 1.741 -1.113 1.103", "N -0.542 -0.963 2.075", "Si 0.193 -1.820 3.379", "O -0.259 3.383 -0.718", "O 1.136 0.084 -2.980", "O -1.155 1.679 -2.758", "O 0.740 1.100 0.373", "H -2.335 -0.416 -0.031", "H -1.882 1.032 0.595", "H 0.711 -2.331 -0.863", "H -0.751 -1.701 -1.309", "H 2.431 -1.168 0.429", "H -1.522 -0.735 2.226", "H -0.867 -2.017 4.407", "H 0.701 -3.166 3.006", "H 1.309 -1.090 4.036", "H 0.495 3.945 -0.952", "H -0.851 2.385 -2.145", "H 0.837 -0.520 -2.238", "H 1.169 -0.480 -3.767", "H -0.347 1.143 -2.925", "H -1.526 0.675 -0.970", "H 1.660 1.215 0.650", "H 0.138 2.588 -0.280"], "saddle 3": ["N -1.502 2.043 -1.735", "Si -0.787 0.406 -0.787", "N -1.982 -0.499 -1.626", "O -1.175 1.191 0.638", "N -0.119 -1.142 0.127", "Si -1.116 -1.890 1.382", "O 2.061 -0.616 1.294", "O 0.668 0.813 -1.493", "O 0.834 1.372 2.514", "O 3.081 -0.544 -1.120", "H -0.961 2.866 -1.461", "H -1.446 1.979 -2.756", "H -2.084 -1.506 -1.545", "H -2.630 -0.111 -2.304", "H 1.335 2.186 2.362", "H 0.150 -1.849 -0.567", "H -2.546 -1.957 1.004", "H -0.971 -1.112 2.631", "H -0.617 -3.270 1.609", "H 0.964 -0.894 0.706", "H 2.848 -0.592 -0.144", "H -2.478 2.243 -1.498", "H 1.471 0.263 -1.360", "H 1.395 0.636 2.120", "H -0.481 1.239 1.339", "H 2.300 -1.368 1.856", "H 3.790 0.113 -1.187"], "intermediate 3": ["N -1.712 2.068 -1.683", "Si -0.801 0.540 -0.825", "N -2.035 -0.500 -1.423", "O -0.986 1.348 0.611", "N 0.077 -1.023 0.042", "Si -0.875 -2.026 1.190", "O 2.397 -0.234 1.360", "O 0.539 0.915 -1.726", "O 0.527 0.772 2.784", "O 3.047 0.101 -1.106", "H -1.205 2.936 -1.490", "H -1.765 1.980 -2.703", "H -1.932 -1.508 -1.494", "H -2.770 -0.175 -2.044", "H 0.814 1.603 3.191", "H 0.420 -1.630 -0.714", "H -1.589 -3.051 0.398", "H -1.824 -1.168 1.922", "H 0.070 -2.674 2.126", "H 0.967 -0.715 0.536", "H 2.873 -0.065 -0.109", "H -2.668 2.207 -1.344", "H 1.433 0.543 -1.511", "H 1.348 0.400 2.292", "H -0.452 1.114 1.413", "H 2.821 -0.994 1.782", "H 3.281 -0.764 -1.474"], "saddle 4": ["N -1.621 -0.832 -1.924", "Si -0.797 -0.376 -0.490", "N -2.503 -0.086 0.440", "O -0.288 1.139 -0.204", "N 0.990 -0.783 -1.401", "Si 1.584 0.579 -2.402", "O 2.683 -0.548 0.995", "O -0.485 -1.543 0.685", "O -1.398 0.950 3.045", "O 0.987 1.344 1.843", "H -3.092 -0.920 0.523", "H -2.629 -0.769 -2.031", "H -3.069 0.643 0.000", "H -2.285 0.238 1.397", "H 0.367 1.291 0.798", "H 0.985 -1.674 -1.911", "H 2.530 0.014 -3.398", "H 2.307 1.526 -1.534", "H 0.463 1.215 -3.119", "H 2.099 0.168 1.382", "H 1.362 2.232 1.932", "H -1.169 -1.115 -2.787", "H 2.669 -1.264 1.646", "H 0.408 -1.907 0.732", "H -1.286 0.269 3.723", "H 1.670 -0.899 -0.625", "H -0.481 1.109 2.684"], "intermediate 4": ["N -0.986 -0.179 -2.498", "Si -0.173 -0.102 -0.978", "N 1.406 -1.023 -1.824", "O -0.278 -1.195 0.193", "N -1.762 0.986 -0.255", "Si -1.374 1.900 1.239", "O 3.132 0.622 0.588", "O 0.756 1.268 -0.697", "O -2.230 -1.384 1.894", "O 1.774 -1.425 1.745", "H 2.175 -1.117 -1.155", "H -0.666 -0.782 -3.251", "H 1.786 -0.535 -2.641", "H 1.170 -1.974 -2.123", "H 0.944 -1.347 1.153", "H -2.091 1.636 -0.977", "H -2.625 2.052 2.020", "H -0.374 1.180 2.045", "H -0.891 3.235 0.832", "H 3.391 1.284 1.246", "H 1.471 -1.217 2.641", "H -1.973 0.036 -2.604", "H 2.710 -0.114 1.108", "H 1.639 1.113 -0.291", "H -1.482 -1.322 1.210", "H -2.537 0.335 -0.092", "H -2.909 -1.930 1.472"], "saddle 5": ["N -0.878 2.295 -1.698", "Si -0.580 0.749 -0.563", "N -2.267 0.492 -0.359", "O 0.165 1.683 0.588", "N -0.372 -1.050 0.963", "Si -1.043 -0.921 2.587", "O 2.691 -0.807 -0.681", "O 0.348 -0.085 -1.555", "O -0.424 -2.524 -2.183", "O 2.454 0.560 1.654", "H 0.020 2.701 -1.976", "H -1.370 2.058 -2.565", "H -2.647 -0.374 0.008", "H -2.934 0.935 -0.987", "H -0.129 -1.594 -1.935", "H -0.750 -1.841 0.433", "H -2.518 -0.935 2.462", "H -0.583 0.346 3.193", "H -0.624 -2.049 3.459", "H 0.642 -1.184 0.966", "H 2.676 0.066 0.821", "H -1.412 3.045 -1.246", "H 1.794 -0.513 -1.061", "H 0.261 -3.104 -1.821", "H 0.961 1.307 1.031", "H 3.358 -0.471 -1.297", "H 3.161 1.214 1.761"], "the products' complex": ["N 0.395 -1.130 1.568", "Si -0.161 0.755 1.166", "N -0.865 2.627 0.938", "O -0.389 0.873 2.828", "N -0.882 -1.599 -1.735", "Si -1.312 -3.268 -1.508", "O -1.484 0.227 0.305", "O 1.228 1.089 0.450", "O 1.932 3.354 -0.630", "O 2.009 -0.612 -1.393", "H 0.739 -1.622 0.740", "H 1.165 -1.136 2.243", "H -1.822 2.758 1.280", "H -0.283 3.337 1.393", "H -0.693 1.717 3.187", "H -0.879 2.862 -0.058", "H -2.788 -3.353 -1.388", "H -0.886 -4.181 -2.606", "H -0.672 -3.729 -0.252", "H -1.323 -0.488 -0.368", "H 1.728 0.063 -0.695", "H -0.355 -1.701 1.969", "H -1.323 -1.130 -2.529", "H 2.883 3.271 -0.788", "H 1.660 2.476 -0.202", "H 0.124 -1.376 -1.746", "H 2.254 -0.085 -2.168"], "intermediate 5": ["N -0.643 -1.069 2.041", "Si -0.698 0.013 0.339", "N -0.942 1.086 -1.338", "O -2.355 -0.253 0.217", "N -0.160 1.414 1.223", "Si 0.360 2.992 0.756", "O 1.655 -2.973 0.680", "O 0.332 -0.977 -0.396", "O 2.434 0.152 -1.570", "O -0.380 -2.118 -2.669", "H -0.925 -2.038 1.864", "H -1.234 -0.724 2.804", "H -1.321 0.448 -2.045", "H -0.069 1.443 -1.738", "H -2.785 -0.789 0.897", "H -1.601 1.868 -1.279", "H 1.435 2.944 -0.276", "H -0.738 3.809 0.171", "H 0.878 3.681 1.962", "H 2.376 -3.156 0.061", "H 1.151 -2.203 0.268", "H 0.313 -1.120 2.407", "H -0.030 1.265 2.223", "H 2.452 1.068 -1.257", "H 1.639 -0.256 -1.114", "H -0.130 -1.696 -1.792", "H -1.013 -2.813 -2.437"]}, "run_times": ["search by a learned potential (OrbMol-v2) plus a model of solvation (27 atoms): 779 s on 32 vCPUs (AMD EPYC).", "convergence of saddles, with the descents to their ends, by B3LYP-D4 in C-PCM water, in PySCF, 16 runs (27 atoms): 336 to 1,150 s each on 8 vCPUs (AMD EPYC, Intel Xeon).", "relaxation of the lowest candidates by B3LYP-D4 in C-PCM water, in PySCF, 8 runs (27 atoms): 93 to 712 s each on 8 vCPUs (AMD EPYC, Intel Xeon).", "vibrations by B3LYP-D4 in C-PCM water, in PySCF, 13 runs (15 to 27 atoms): 123 to 1,025 s each on 16 vCPUs (AMD EPYC, Intel Xeon).", "search by a learned potential (OrbMol-v2) plus a model of solvation, 3 runs (11 to 15 atoms): 59 to 287 s each on 16 vCPUs (AMD EPYC, Intel Xeon).", "relaxation of the lowest candidates by B3LYP-D4 in C-PCM water, in PySCF, 5 runs (3 to 15 atoms): 17 to 186 s each on 4 vCPUs (AMD EPYC).", "vibrations by B3LYP-D4 in C-PCM water, in PySCF, 4 runs (3 to 12 atoms): 7 to 235 s each on 4 vCPUs (AMD EPYC, Intel Xeon).", "search by a learned potential (OrbMol-v2) plus a model of solvation, 2 runs (3 to 7 atoms): 10 to 22 s each on 4 vCPUs (AMD EPYC).", "def2-TZVPD single points in PySCF, in four functionals in SMD water, and in ωB97M-V also in C-PCM and a vacuum, 17 runs (3 to 27 atoms): 18 to 1,454 s each on 4 vCPUs (AMD EPYC, Intel Xeon)."]}